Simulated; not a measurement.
{"formula": "Ba4Ag3Ge20", "space_group": "Pm-3n", "property": "relaxed structure and ground state", "method": {"name": "MS2", "program": "VASP 6.6.1", "in_general": "The crystal is relaxed with density functional theory in VASP, a plane-wave PAW code, using MS2, a meta-GGA functional, with spin. DFT starts from a learned potential's guess (PET-MAD or PET-OMat) where that lies near the starting structure, and from the starting structure too where the guess goes far. A few collinear magnetic orders are tried wherever a moment survives, and the relaxation keeps the starting symmetry unless such an order lowers it. All this is at 0 K, for perfectly ordered crystals, without zero-point energy, spin–orbit coupling, a Hubbard U or long-range dispersion forces. VASP gives the energies, forces and stresses, and our own optimiser moves the atoms and the cell, with the stress corrected for the finite cutoff. In our tests, runs on one structure settled in states up to 0.17 eV per atom apart, and volumes were up to 8% too small."}, "values": {"volume_Å3_per_atom": 23.21, "density_g_per_cm3": 6.16, "formation_energy_eV_per_atom": -0.28, "band_gap_eV": 0.0, "magnetic_order": "none"}, "structure": {"cell": {"a": 10.782}, "sites": [["Ba", "2a", 0, 0, 0], ["Ba", "6c", 0.25, 0, 0.5], ["Ag", "6d", 0.25, 0.5, 0], ["Ge", "16i", 0.1831, 0.1831, 0.1831], ["Ge", "24k", 0, 0.1157, 0.3076]], "relaxed_in": "MS2", "starting_structure": "a calculated one from the Materials Project", "before_relaxation": {"space_group": "Pm-3n", "cell": {"a": 11.02}, "sites": [["Ba", "2a", 0, 0, 0], ["Ba", "6c", 0.25, 0, 0.5], ["Ag", "6d", 0.25, 0.5, 0], ["Ge", "16i", 0.1829, 0.1829, 0.1829], ["Ge", "24k", 0, 0.1152, 0.3073]]}}, "notes_on_the_results": {"notes": ["Relaxed Ba₄Ag₃Ge₂₀: space group Pm-3n, 54 atoms in the primitive cell, 23.21 Å³ per atom, 6.16 g/cm³", "Neighbours: Ba1 has 20 Ge (8 at 3.42 and 12 at 3.54 Å). Ba2 has 20 Ge (8 at 3.62, 8 at 4.01 and 4 at 4.19 Å) and 4 Ag at 3.81 Å. Ag has 4 Ge at 2.53 Å and 4 Ba at 3.81 Å. Ge1 has 4 Ge at 2.50 Å, 4 Ba (1 at 3.42 and 3 at 4.01 Å) and 3 Ag at 4.01 Å [9 more Ge at 3.95 to 4.05 Å]. Ge2 has 3 Ge at 2.50 Å, 1 Ag at 2.53 Å and 4 Ba (1 at 3.54, 2 at 3.62 and 1 at 4.19 Å) [11 more Ge at 4.01 to 4.15 Å].", "Formation energy: −0.280 eV per atom, from bcc Ba (space group Im-3m), fcc Ag (space group Fm-3m) and Ge (space group Fd-3m).", "Magnetism: no moments survive from a start with parallel spins.", "Band gap (MS2): none, so it is a metal. The density of states at the Fermi level, averaged over about 0.1 eV, is 0.30 per eV per atom."]}, "run_times": {"this_calculation": ["The learned potential PET-MAD, first guess at the structure, which DFT may not use (54 atoms): 9 s on 4 vCPUs (AMD EPYC).", "VASP, MS2 single point, 2 runs (54 atoms): 24 min (4 k-points, spin-polarised, light settings) and 68 min (54 k-points) on 16 vCPUs (AMD EPYC).", "The learned potential PET-OMat, finite-difference Hessian to precondition DFT's relaxation (54 atoms): 8 s on 4 vCPUs (AMD EPYC).", "VASP, MS2 relaxation (54 atoms, 3×3×3 k-mesh, 6 steps): 2.0 h on 32 vCPUs (Intel Xeon).", "VASP, MS2 single point with band energies (54 atoms, 54 k-points, bands at 26 k-points): 2.2 h on 32 vCPUs (Intel Xeon).", "Together these used 160 vCPU-hours."]}}